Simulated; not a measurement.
{"formula": "CsRb2GdF6", "space_group": "C2/m", "property": "orbital make-up of the electronic states", "method": {"name": "r²SCAN, with Löwdin's projections of the states", "program": "our DFT code", "known_error": "In our tests on 61 crystals, our DFT code and VASP agreed within 0.05 eV on a centre and 1 point on a share nine times in ten, but another choice of orbitals often changes a share by 10 to 60% of itself, and typically moves a centre by 0.1 eV, or by 0.3 for an early metal's d and 0.7 for a metal's p."}, "notes": ["Our DFT code projects the states on free atoms' orbitals, made orthogonal by Löwdin's method, and our own script averages over energy, so counts and shares are approximate.", "A shell's centre is the mean energy of the middle 80% of its filled states, over all its element's atoms, and its marks are the means around their 10% and 90% points. Its count includes its share of the bonds, so a formally empty shell has one too.", "What a shell has below the lowest energy that is counted, as in the 2s bands of N, O and F, is left out, so its count can be short.", "r²SCAN puts Gd's filled 4f states about 3 eV too high, and its empty ones too low.", "Energies are from the valence-band top, and states are counted down to −12 eV, or −17 for Cs 5p and Rb 4p. A shell may have gaps between its marks, so its centre is a mean and needn't be a level. Weight in a distant band can pull a mark far out, and the centre too.", "The shares of the highest filled and the lowest empty state are means over any states that are degenerate with them. Those within 0.3 eV can differ, since a flatter band nearby can outweigh that state.", "The empty d shell of Cs isn't projected on, so the other atoms' shares take in part of that weight.", "The d shell of Gd is wide enough to take in part of the neighbours' states, so its weight in the filled states can be too high.", "These states are calculated without spin–orbit coupling, which would split Cs 5p, Gd 4f and Rb 4p.", "The remaining notes are on the crystal's structure and ground state.", "The gap of a halide in r²SCAN is typically 25 to 35% too narrow, by our tests.", "r²SCAN can choose the wrong magnetic order, or give one to a crystal that really has none."], "caution": "Some of these results are doubtful; see the notes after them.", "values": {"filled_shells": {"Cs 5p": {"electrons_per_atom": 5.9, "centre_eV": -5.17, "lower_mark_eV": -5.2, "upper_mark_eV": -4.0}, "Rb 4p": {"electrons_per_atom": 6.0, "centre_eV": -7.85, "lower_mark_eV": -8.0, "upper_mark_eV": -7.8}, "Gd 5d": {"electrons_per_atom": 1.0, "centre_eV": -1.94, "lower_mark_eV": -2.6, "upper_mark_eV": -1.7}, "Gd 4f": {"electrons_per_atom": 7.1, "centre_eV": -0.66, "lower_mark_eV": -1.6, "upper_mark_eV": -0.1}, "F 2p": {"electrons_per_atom": 5.7, "centre_eV": -1.42, "lower_mark_eV": -2.1, "upper_mark_eV": -0.8}}, "shares_within_0.3_eV_of_the_valence_band_top_percent": {"Gd 4f": 60, "F 2p": 38, "the rest": 2}, "shares_within_0.3_eV_of_the_conduction_band_bottom_percent": {"Gd 4f": 2, "Gd 5d": 1, "F 2p": 1, "the rest": 96}, "shares_of_the_highest_filled_state_percent": {"Gd 4f": 55, "F 2p": 43, "the rest": 2}, "shares_of_the_lowest_empty_state_percent": {"Gd 5d": 1, "the rest": 99}, "other_spins_edge_below_the_valence_band_top_eV": 0.76, "other_spins_edge_above_the_conduction_band_bottom_eV": 0.05, "top_and_bottom_have_opposite_spins": false}, "structure": {"cell": {"a": 11.615, "b": 6.81, "c": 6.912, "beta": 123.04}, "sites": [["Cs", "2a", 0, 0, 0], ["Rb", "4i", 0.2452, 0, 0.7179], ["Gd", "2d", 0, 0.5, 0.5], ["F", "4i", 0.2993, 0, 0.1618], ["F", "8j", 0.081, 0.2732, 0.3735]], "relaxed_in": "r²SCAN", "starting_structure": "a calculated one from the Alexandria database"}, "ground_state": {"method": "r²SCAN", "program": "our DFT code", "energy_above_hull_meV_per_atom": 38, "magnetic_order": "ferromagnetic", "kind_of_order_is_decided_in_this_method": false}, "notes_on_the_results": {"notes": ["The highest energy at which Cs 5p holds most of the states is −5.08 eV, and the next band begins 2.70 eV above that. The highest energy at which Rb 4p holds most of the states is −7.78 eV, and the next band begins 2.50 eV above that.", "The rest of the states lies in shells that aren't named, such as most elements' outer s, or in no orbital, as between the atoms. At the conduction-band bottom it is so large that the named shells are a poor description. Most metals' empty p shells aren't projected on, so their neighbours' counts and shares take in part of that weight.", "The remaining notes are on the crystal's structure and ground state.", "The magnetic order is undecided, since the lowest states are too close to rank with confidence."]}, "run_times": {"this_property": ["Our DFT code, r²SCAN single point with density of states (10 atoms, 5×5×5 k-mesh, 10×10×10 k-mesh for the density of states, spin-polarised): 87 s on 16 vCPUs (Intel Xeon)."]}}